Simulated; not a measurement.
{"formula": "Ba6P3ICl2", "space_group": "C2/m", "property": "relaxed structure and formation energy", "method": {"name": "r²SCAN+rVV10", "program": "dft"}, "notes": ["A learned potential took the relaxation's first steps, and DFT finished it. No distortion of lower symmetry was looked for, except any that an order of spins or orbitals brings, so the crystal may be unstable against one.", "The values with spin–orbit coupling rest on a further run, with no atom moved. All the others leave it out.", "The hull is built from a list of measured and predicted phases of these elements, in the same method. Most of those were relaxed by a learned potential and then loosely by DFT, which in a few left the potential's cell as it was.", "A label such as Ba1 counts that element's sites, in the structure's order.", "Our list of phases has no other structure of this formula, so none was compared.", "The gap in r²SCAN+rVV10 is typically 20 to 30% too narrow, by our tests."], "structure": {"cell": {"a": 20.565, "b": 4.676, "c": 9.457, "beta": 104.13}, "sites": [["Ba", "4i", 0.1609, 0, 0.0984], ["Ba", "4i", 0.177, 0, 0.5689], ["Ba", "4i", 0.4934, 0, 0.7769], ["P", "2a", 0, 0, 0], ["P", "4i", 0.3341, 0, 0.6689], ["I", "2c", 0, 0, 0.5], ["Cl", "4i", 0.332, 0, 0.1649]], "relaxed_in": "r²SCAN+rVV10", "before_relaxation": {"source": "a calculated one from the Alexandria database", "space_group": "C2/m", "cell": {"a": 20.972, "b": 4.705, "c": 9.656, "beta": 105.2}, "sites": [["Ba", "4i", 0.1601, 0, 0.0997], ["Ba", "4i", 0.1776, 0, 0.5662], ["Ba", "4i", 0.4918, 0, 0.7782], ["P", "2a", 0, 0, 0], ["P", "4i", 0.3337, 0, 0.6691], ["I", "2c", 0, 0, 0.5], ["Cl", "4i", 0.3312, 0, 0.1641]]}}, "values": {"formation_energy_eV_per_atom": -1.884, "energy_above_hull_meV_per_atom": 17, "cohesive_energy_eV_per_atom": 4.22, "band_gap_eV": 1.35, "gap_is_direct": true, "least_direct_gap_eV": 1.35, "density_g_per_cm3": 4.2, "volume_Å3_per_atom": 36.75, "magnetic_order": "none", "formation_energy_with_spin_orbit_eV_per_atom": -1.882, "band_gap_with_spin_orbit_eV": 1.33, "least_direct_gap_with_spin_orbit_eV": 1.33, "dimensions_of_bonding": 3, "is_polar": false, "nearest_neighbours_Å": {"Ba–P": 3.13, "Ba–Cl": 3.42, "Ba–I": 3.54}, "neighbours": {"Ba1": "3 P (2 at 3.19 and 1 at 3.21 Å) and 3 Cl (1 at 3.42 and 2 at 3.45 Å) [BaP₃Cl₃ octahedron, angles 85 to 94°]", "Ba2": "3 P (1 at 3.14 and 2 at 3.21 Å), 2 Cl at 3.47 Å and 1 I at 3.54 Å [BaP₃Cl₂I octahedron, angles 84 to 96°]", "Ba3": "3 P (2 at 3.13 and 1 at 3.19 Å), 1 Cl at 3.50 Å and 2 I at 3.54 Å [BaP₃ClI₂ octahedron, angles 83 to 97°]", "P1": "6 Ba (4 at 3.13 and 2 at 3.21 Å)", "P2": "6 Ba (1 at 3.14, 3 at 3.19 and 2 at 3.21 Å)", "I": "6 Ba at 3.54 Å", "Cl": "6 Ba at 3.42 to 3.50 Å"}, "lowest_mixture_of_other_formulas": [{"formula": "Ba2PCl", "space_group": "R-3m", "share_of_atoms": 0.667, "formation_energy_eV_per_atom": -1.997, "structure_is_from": "the Materials Project"}, {"formula": "Ba2PI", "space_group": "R-3m", "share_of_atoms": 0.333, "formation_energy_eV_per_atom": -1.711, "structure_is_by_analogy": true}], "energy_above_that_mixture_meV_per_atom": 17}, "notes_on_the_results": {"notes": ["Through its 3 P and 3 Cl, Ba1 shares edges with 12 Ba, and corners with 6 Ba (Ba–P/Cl–Ba 178 to 180°). Through its 3 P, 1 I and 2 Cl, Ba2 shares edges with 12 Ba, and corners with 6 Ba (Ba–P/Cl/I–Ba 178 to 180°). Through its 3 P, 2 I and 1 Cl, Ba3 shares edges with 12 Ba, and corners with 6 Ba (Ba–P/Cl/I–Ba 178 to 180°).", "The formation energy is relative to bcc Ba, black P (measured enthalpies usually start from red P or else from white P, which lies higher), solid I₂ and Cl₂ molecules.", "No moments survive from a start with parallel spins.", "The band gap is direct, at the zone-boundary point k = (1, 0, 0). Here k is in the reciprocal axes of the conventional cell."], "on_the_method": {"known_error": "On compounds with a large volume per atom in our tests, it missed measured formation enthalpies by 0.06 eV per atom and volumes by 1.7% on average. Its competing phases and elements may have used any of our builds. Put on one zero, their energies agreed within 0.13 meV per atom in nine of ten, but about one magnetic run in fifty ended in another state."}}, "run_times": {"relaxation_and_ground_state": ["The learned potential PET-MAD, first guess at the structure, which DFT may not use (12 atoms): 11 s on 4 vCPUs (AMD EPYC).", "r²SCAN+rVV10 single point, 2 runs (12 atoms): 9 s (15 k-points) and 24 s (24 k-points, spin-polarised) on 4 vCPUs (Intel Xeon).", "r²SCAN+rVV10 relaxation, 2 runs (12 atoms): 15 s (24 k-points, 6 steps) and 17 s (96 k-points, 2 steps) on 16 vCPUs (Intel Xeon).", "r²SCAN+rVV10 single point with band energies, 2 runs (12 atoms, 24 k-points): 11 s (bands at 74 k-points) and 12 s (bands at 56 k-points) on 16 vCPUs (Intel Xeon).", "r²SCAN+rVV10 single point with band energies (12 atoms, 24 k-points, bands at 11 k-points): 19 s on 4 vCPUs (Intel Xeon).", "r²SCAN+rVV10+SOC single point with band energies (12 atoms, 15 k-points, bands at 9 k-points): 12 s on 16 vCPUs (Intel Xeon).", "Together these used 22 vCPU-minutes."]}}